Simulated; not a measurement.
{"formula": "CoSb2O6", "space_group": "P4_2/mnm", "property": "relaxed structure and ground state", "method": {"name": "BLYP", "program": "dft", "in_general": "The crystal is relaxed with density functional theory in a plane-wave PAW code, using BLYP, a GGA functional, with spin. DFT starts from a learned potential's guess (PET-MAD or PET-OMat) where that lies near the starting structure, and from the starting structure too where the guess goes far. A few collinear magnetic orders are tried wherever a moment survives, and the relaxation keeps the starting symmetry unless such an order lowers it. All this is at 0 K, for perfectly ordered crystals, without zero-point energy, spin–orbit coupling, a Hubbard U or long-range dispersion forces.", "caveats": ["The ground state's runs didn't search the filling of the open d or f shell, so a state of lower energy, perhaps with a gap, may have been missed."]}, "structure": {"cell": {"a": 4.777, "c": 9.562}, "sites": [["Co", "2a", 0, 0, 0], ["Sb", "4e", 0, 0, 0.3322], ["O", "4f", 0.3074, 0.3074, 0], ["O", "8j", 0.3045, 0.3045, 0.3301]], "relaxed_in": "BLYP", "starting_structure": "a measured one from the Crystallography Open Database", "before_relaxation": {"space_group": "P4_2/mnm", "cell": {"a": 4.65, "c": 9.276}, "sites": [["Co", "2a", 0, 0, 0], ["Sb", "4e", 0, 0, 0.3358], ["O", "4f", 0.3082, 0.3082, 0], ["O", "8j", 0.3026, 0.3026, 0.3264]]}}, "values": {"volume_Å3_per_atom": 12.12, "density_g_per_cm3": 6.06, "formation_energy_eV_per_atom": -1.188, "band_gap_eV": 0.0, "magnetic_order": "antiferromagnetic", "net_spin_moment_μB_per_formula_unit": 0.0, "largest_atomic_spin_moment_μB": 2.5}, "measured": ["Measured at an unlisted temperature: a = 4.650 Å and c = 9.276 Å (Reimers et al., Journal of Solid State Chemistry 83, 20, 1989; COD 1530639). The relaxed volume is 8.8% larger. In the measured cell, the relaxed fractional coordinates put every atom within 0.04 Å of its measured place."], "notes_on_the_results": {"notes": ["Relaxed CoSb₂O₆: space group P4_2/mnm, 18 atoms in the primitive cell, 12.12 Å³ per atom, 6.06 g/cm³", "Neighbours: Co has 6 O (2 at 2.08 and 4 at 2.09 Å) [CoO₆ octahedron, angles 78 to 102°]. Sb has 6 O (2 at 2.04, 2 at 2.06 and 2 at 2.07 Å) [SbO₆ octahedron, angles 78 to 101°]. O1 has 2 Sb at 2.07 Å and 1 Co at 2.08 Å. O2 has 2 Sb at 2.04 and 2.06 Å and 1 Co at 2.09 Å. The shortest Co–Sb distance is 3.18 Å and Sb–Sb 3.21 Å.", "Formation energy: −1.188 eV per atom, from ferromagnetic hcp Co (space group P6_3/mmc), rhombohedral Sb (space group R-3m) and O₂ molecules.", "Magnetism: antiferromagnetic, with no net moment. Spins are opposed in half of the Co–Co pairs at 4.78 Å and in half at 5.85 Å. The spins form (100) layers 2.4 Å apart, two up and two down. The moments within atomic spheres, whose radii are about 0.4 of each atom's shortest bond and so grow with it, are Co ±2.50, O1 ±0.04, O2 ±0.05 μB.", "This is the lowest state found from six collinear starts. On the structure relaxed from parallel spins, rougher runs with fewer k-points give the states these energies in meV per Co, by the share of Co–Co pairs that are opposed: this order (half at 4.78 Å and half at 5.85 Å), −9.6; parallel, 0; none at 4.78 Å and half at 5.85 Å, +5.5; all at 4.78 Å and half at 5.85 Å, +7.2. With the full k-points, and relaxed only where that promised a gain, this state lies 9.5 meV per Co below parallel spins. Relaxing this order promised next to no gain, so its structure is the one to which the parallel start relaxed. The list leaves out further states, from +9.8 up.", "Band gap (BLYP): none, or under 0.05 eV, as the valence and conduction bands touch or nearly do. The density of states at the Fermi level, averaged over about 0.1 eV, is 0.20 per eV per atom."]}, "run_times": {"this_calculation": ["BLYP single point, 7 runs: from 6 s (18 atoms, 100 k-points, light settings) to 27 s (36 atoms, 50 k-points, spin-polarised, light settings) on 4 vCPUs, summing to 2.2 min.", "BLYP single point, 5 runs (spin-polarised): from 7 s (36 atoms, 54 k-points, light settings) to 64 s (36 atoms, 216 k-points) on 16 vCPUs, summing to 2.6 min.", "BLYP relaxation, 2 runs (18 atoms, 192 k-points, 7 steps): 12 s and 28 s (spin-polarised) on 16 vCPUs (Intel Xeon).", "BLYP single point with band energies, 3 runs (36 atoms, 216 k-points, spin-polarised): from 2.0 min (bands at 25 k-points) to 5.7 min (bands at 122 k-points) on 16 vCPUs, summing to 10 min.", "Together these used 3.8 vCPU-hours."]}}